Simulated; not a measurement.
{"formula": "C8H10Br3NO8Pb", "space_group": "P-1", "property": "effective masses", "method": {"name": "r²SCAN+rVV10 without spin–orbit coupling or phonons, as the bare bands' conductivity masses, averaged over each edge's carriers at 300 K", "program": "The DFT code and BoltzTraP2 26.3.1", "known_error": "We have no test on bands as narrow as its holes', whose masses depend strongly on the functional, and whose real carriers often hop as small polarons, while in our tests the electrons' masses of 12 semiconductors were 8% off HSE06's."}, "notes": ["A carrier's mass is the harmonic mean over directions.", "The distance to the next band is the least at one k-point, among the states within 0.1 eV of the edge.", "Spin–orbit coupling on its heavy atoms can change the masses markedly.", "Values are capped at 50 mₑ. A heavier mass is only rough, and the interpolation's noise can make it far too light.", "Coordinates of k are in the reciprocal axes of the conventional cell.", "The remaining notes are on the crystal's structure and ground state.", "The gap in r²SCAN+rVV10 is typically 20 to 30% too narrow, by our tests."], "structure": {"cell": {"a": 7.385, "b": 9.079, "c": 12.404, "alpha": 70.18, "beta": 73.21, "gamma": 67.13}, "sites": [["N", "2i", 0.2359, 0.0132, 0.0869], ["H", "2i", 0.0504, 0.3275, 0.2369], ["H", "2i", 0.1511, 0.6888, 0.7695], ["H", "2i", 0.166, 0.7051, 0.5962], ["H", "2i", 0.1475, -0.0072, 0.3282], ["H", "2i", 0.1362, 0.1061, 0.1219], ["H", "2i", 0.2655, 0.7907, 0.4725], ["H", "2i", 0.2764, 0.9004, 0.1431], ["H", "2i", 0.3114, 0.0559, 0.3276], ["H", "2i", 0.3056, 0.3856, 0.6746], ["H", "2i", 0.4839, 0.7563, 0.3098], ["Pb", "2i", 0.355, 0.4549, 0.4096], ["C", "2i", 0.0041, 0.6828, 0.2862], ["C", "2i", 0.1247, 0.1681, 0.7889], ["C", "2i", 0.1275, 0.1618, 0.9014], ["C", "2i", 0.237, 0.02, 0.976], ["C", "2i", 0.2402, 0.0315, 0.7455], ["C", "2i", 0.3536, 0.8855, 0.9265], ["C", "2i", 0.3567, 0.8893, 0.8134], ["C", "2i", 0.4884, 0.7485, 0.7597], ["O", "2i", 0.03, 0.745, 0.7354], ["O", "2i", 0.0638, 0.4317, 0.652], ["O", "2i", 0.1745, 0.6885, 0.2821], ["O", "2i", 0.27, 0.6828, 0.5279], ["O", "2i", 0.2806, 0.9525, 0.3458], ["O", "2i", 0.3401, 0.2484, 0.2941], ["O", "2i", 0.4177, 0.64, 0.7642], ["O", "2i", 0.4443, 0.3613, 0.6823], ["Br", "2i", 0.026, 0.6471, 0.0434], ["Br", "2i", 0.2426, 0.0445, 0.5884], ["Br", "2i", 0.489, 0.3066, 0.9803]], "relaxed_in": "r²SCAN+rVV10", "starting_structure": "a measured one from the Crystallography Open Database"}, "values": {"electron_mass_mₑ": 2.0, "electron_masses_by_direction_mₑ": {"at 12° from [1−10]": 0.83, "at 7° from [101]": 4.2, "at 13° from [11−1]": 17}, "electron_density_of_states_mass_mₑ": 3.7, "effective_density_of_conduction_states_at_300_K_per_cm3": 1.8e+20, "conduction_bottom_at": "zone-boundary point k = (0.5, 0.5, 0.5)", "distance_to_the_next_conduction_band_eV": 0.0, "hole_mass_mₑ": 6.4, "hole_masses_by_direction_mₑ": {"at 21° from the normal to the bc plane": 3.6, "at 10° from c": 5.5, "normal to the ac plane": "over 50"}, "hole_density_of_states_mass_mₑ": 6.4, "effective_density_of_valence_states_at_300_K_per_cm3": 4e+20, "valence_top_at": "zone-boundary point k = (0.5, 0.5, 0.5)", "distance_to_the_next_valence_band_eV": 0.18}, "ground_state": {"method": "r²SCAN+rVV10", "program": "dft", "energy_above_hull_meV_per_atom": 199, "magnetic_order": "none"}, "notes_on_the_results": {"notes": ["Holes, whose edge lies at the zone-boundary point k = (0.5, 0.5, 0.5): 3.56 mₑ at 21° from the normal to the bc plane, 5.52 at 10° from c and 140 normal to the ac plane, with a harmonic mean of 6.39. Their density-of-states mass, with all bands and valleys, is 6.36 mₑ. At the edge's own wavevector, the next band lies 0.39 eV lower. Among the states within 0.1 eV of the edge, that vertical distance falls to about 0.18 eV.", "The remaining notes are on the crystal's structure and ground state.", "Its volume ends 6% smaller than in the measured structure from which it began. The calculation leaves out thermal and zero-point expansion."]}, "run_times": {"this_property": ["r²SCAN+rVV10 single point with band energies, 7 runs (62 atoms, 18 k-points): from 15 s (bands at 2 k-points) to 98 s (bands at 320 k-points) on 16 vCPUs (AMD EPYC), summing to 6.1 min.", "BoltzTraP2, band interpolation and Boltzmann transport (62 atoms, 6 bands, 579 irreducible k-points): 21 s on 4 vCPUs (AMD EPYC).", "Together these used 98 vCPU-minutes."]}}